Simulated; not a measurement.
{"formula": "Mn22CoC6", "space_group": "Fm-3m", "property": "electric field gradients and quadrupole couplings", "method": {"name": "r²SCAN", "program": "dft", "known_error": "In our tests on 74 crystals, none a known magnet or with a U, 83 quadrupole couplings lay typically 10% from the measured ones, but small ones can be far off, and in four salts with nearly degenerate d orbitals Fe's Mössbauer splittings were mostly 1.6 to 3 times too large."}, "notes": ["The gradients are for atoms at rest. Vzz is the tensor's principal value of largest size. A coupling is the size of eQVzz/h, for the isotope's tabulated quadrupole moment Q (Stone, IAEA, INDC(NDS)-0833, 2021). A site's number counts its element's sites in the structure's order.", "The remaining notes are on the crystal's structure and ground state.", "r²SCAN puts the magnetic metals Cr, Fe and Co too low in energy beside many of their compounds, so one that has been made can seem unstable, most of all where that element is among its competing phases.", "A non-collinear magnetic order, of which none was calculated, may be lower.", "r²SCAN can give a metal moments that are too large, or that the real one lacks, and can choose the wrong order.", "r²SCAN's large moments on Mn made several metals' volumes over 5% too large in our tests."], "caution": "Some of these results are doubtful; see the notes after them.", "structure": {"cell": {"a": 10.704}, "sites": [["Mn", "8c", 0.25, 0.25, 0.25], ["Mn", "32f", 0.3831, 0.3831, 0.3831], ["Mn", "48h", 0, 0.1681, 0.1681], ["Co", "4a", 0, 0, 0], ["C", "24e", 0.2826, 0, 0]], "relaxed_in": "r²SCAN", "starting_structure": "a calculated one from the Alexandria database"}, "values": {"sites": {"Mn1": {"Vzz_1e21_V_per_m2": -0.72, "asymmetry": 0.63, "isotope": "55Mn", "quadrupole_coupling_size_MHz": 5.71, "highest_NQR_line_MHz": 1.61}, "Mn2": {"Vzz_1e21_V_per_m2": 4.89, "asymmetry": 0.08, "isotope": "55Mn", "quadrupole_coupling_size_MHz": 39.0, "highest_NQR_line_MHz": 11.7}, "Mn3": {"Vzz_1e21_V_per_m2": 2.97, "asymmetry": 0.41, "isotope": "55Mn", "quadrupole_coupling_size_MHz": 23.7, "highest_NQR_line_MHz": 6.9}, "Co": {"Vzz_1e21_V_per_m2": -5.71, "asymmetry": 0.44, "isotope": "59Co", "quadrupole_coupling_size_MHz": 57.9, "highest_NQR_line_MHz": 12.2}, "C": {"Vzz_1e21_V_per_m2": 0.67, "asymmetry": 0.33}}}, "ground_state": {"method": "r²SCAN", "program": "dft", "energy_above_hull_meV_per_atom": 99, "magnetic_order": "ferrimagnetic", "kind_of_order_is_decided_in_this_method": false}, "notes_on_the_results": {"notes": ["By Löwdin's projections, Mn1's d orbitals hold 5.57 electrons, and dxy + dx²−y² − (dxz + dyz)/2 − dz² is −0.03, with z along the axis of Vzz; Mn2's d orbitals hold 5.90 electrons, and dxy + dx²−y² − (dxz + dyz)/2 − dz² is +0.04, with z along the axis of Vzz; Mn3's d orbitals hold 5.76 electrons, and dxy + dx²−y² − (dxz + dyz)/2 − dz² is +0.04, with z along the axis of Vzz. These counts move charge from anions to cations, so they compare only between sites with like neighbours, and to about 0.03 electron. A positive imbalance makes Vzz more positive, but uneven p orbitals, which aren't counted, often outweigh it.", "The structure's symmetry would allow no gradient at Mn1, but the magnetic order, or a distortion too slight to be shown, breaks that symmetry.", "At Co and C, a coarser mesh of k-points may change the gradient by up to a quarter, or by 0.04 × 10²¹ V/m² where it is small.", "The gradients are those of the magnetic state, whose order, uneven filling of the orbitals or slight distortion can give a site a gradient or an asymmetry that the structure's symmetry forbids. Where it makes a site's atoms differ, the largest is given. Vzz runs from +3.45 to +4.89 at Mn2, from −2.19 to +2.97 at Mn3 and from −0.50 to +0.67 at C. An NQR line leaves out the hyperfine field of that order, which would split it.", "The remaining notes are on the crystal's structure and ground state.", "The magnetic order is undecided, since the lowest states are too close to rank with confidence.", "In its magnetic order, a distortion strains the crystal by up to 1.1% and shifts atoms by up to 0.09 Å, which is averaged out in the structure that is given."]}, "run_times": {"this_property": ["r²SCAN single point with electric field gradients, 2 runs (29 atoms, spin-polarised): 16 min (6×6×6 k-mesh) and 27 min (7×7×7 k-mesh) on 16 vCPUs (Intel Xeon).", "r²SCAN single point (29 atoms, 432 k-points, spin-polarised): 40 min on 16 vCPUs (Intel Xeon).", "Together these used 22 vCPU-hours."]}}